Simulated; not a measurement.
{"formula": "SrPbHgO2Cl2", "space_group": "Cm", "property": "effective masses", "method": {"name": "r²SCAN without spin–orbit coupling or phonons, as the bare bands' conductivity masses, averaged over each edge's carriers at 300 K", "program": "The DFT code and BoltzTraP2 26.3.1", "known_error": "Without spin–orbit coupling, masses in compounds of Tl, Pb, Bi, Po or At can be far off, and in our tests on two lead chalcogenides were about four times the measured ones or more."}, "notes": ["A carrier's mass is the harmonic mean over directions.", "The distance to the next band is the least at one k-point, among the states within 0.1 eV of the edge.", "Spin–orbit coupling on its heavy atoms can change the masses markedly.", "Coordinates of k are in the reciprocal axes of the conventional cell.", "The remaining notes are on the crystal's structure and ground state.", "The gap in r²SCAN is typically 20 to 30% too narrow, by our tests.", "With spin–orbit coupling a gap in r²SCAN is usually too narrow, so it needn't be nearer the real one than the gap without."], "structure": {"cell": {"a": 11.866, "b": 3.909, "c": 7.826, "beta": 121.72}, "sites": [["Sr", "2a", 0, 0, 0], ["Pb", "2a", 0.3686, 0, 0.5054], ["Hg", "2a", 0.1786, 0, 0.7295], ["O", "2a", 0.3675, 0, 0.8008], ["O", "2a", 0.9898, 0, 0.663], ["Cl", "2a", 0.5741, 0, 0.3447], ["Cl", "2a", 0.7264, 0, 0.0659]], "relaxed_in": "r²SCAN", "starting_structure": "a calculated one from the Open Quantum Materials Database"}, "values": {"electron_mass_mₑ": 0.8, "electron_masses_by_direction_mₑ": {"at 4° from the normal to the ab plane": 0.64, "along b": 0.69, "at 4° from a": 1.3}, "electron_density_of_states_mass_mₑ": 0.81, "effective_density_of_conduction_states_at_300_K_per_cm3": 1.8e+19, "conduction_bottom_at": "zone-boundary point k = (0, 0, 0.5)", "distance_to_the_next_conduction_band_eV": 0.84, "hole_mass_mₑ": 2.2, "hole_masses_by_direction_mₑ": {"at 12° from the normal to the bc plane": 1.2, "along b": 3.8, "at 12° from c": 3.9}, "hole_density_of_states_mass_mₑ": 3.2, "effective_density_of_valence_states_at_300_K_per_cm3": 1.4e+20, "valence_top_at": "zone-boundary point k = (1, 0, 0)", "distance_to_the_next_valence_band_eV": 0.66}, "ground_state": {"method": "r²SCAN", "program": "dft", "energy_above_hull_meV_per_atom": 0, "magnetic_order": "none"}, "run_times": {"this_property": ["r²SCAN single point with band energies (7 atoms, 60 k-points, bands at 112 k-points): 25 s on 4 vCPUs (Intel Xeon).", "r²SCAN single point with band energies, 4 runs (7 atoms, 60 k-points): from 11 s (bands at 258 k-points) to 17 s (bands at 320 k-points) on 16 vCPUs (Intel Xeon), summing to 53 s.", "BoltzTraP2, band interpolation and Boltzmann transport (7 atoms, 2 bands, 627 irreducible k-points): 7 s on 4 vCPUs (AMD EPYC).", "Together these used 16 vCPU-minutes."]}}